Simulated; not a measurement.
{"formula": "SrCa2Se3", "space_group": "P-3m1", "property": "point defect", "of": {"defect": "interstitial H"}, "method": {"name": "DD-RSH-CAM supercell at one k-point, with the atoms held where r²SCAN+rVV10 left them after a search in PBEsol, and corrected for its size", "program": "VASP 6.6.1, with our DFT code for the band gap and the permittivities, and pydefect 0.10.1 for the correction", "known_error": "Hydrogen's levels were 0.13 eV from measured ones on average in eight semiconductors."}, "notes": ["Charges from +1 to −1 were calculated, in a supercell of 54 atoms whose images lie 12.8 Å apart. There, at one mean-value k-point, away from Γ, VASP relaxed twelve defect structures with PBEsol, and then, with r²SCAN+rVV10, the best at each charge that the defect held. A relaxation stops, often at its first step in the second functional, once it is predicted to gain under 4 meV more in the first or 8 meV in the second, and that gain is counted. One that runs out of steps may have up to 50 meV left. The size correction (after Kumagai and Oba) uses a static permittivity of 10.6 to 10.7 by axis.", "Only its likeliest places were calculated, so a lower one may have been missed. Only the nearest neighbours are listed, so longer bonds may be left out.", "The remaining notes are on the crystal's structure and ground state.", "The gap in r²SCAN+rVV10 is typically 20 to 30% too narrow, by our tests."], "structure": {"cell": {"a": 4.255, "c": 10.437}, "sites": [["Sr", "1a", 0, 0, 0], ["Ca", "2d", "1/3", "2/3", 0.3388], ["Se", "1b", 0, 0, 0.5], ["Se", "2d", "1/3", "2/3", 0.8217]], "relaxed_in": "r²SCAN+rVV10", "starting_structure": "a calculated one from the Open Quantum Materials Database"}, "values": {"host_band_gap_eV": 3.61, "stable_charges": [1, -1], "transition_levels": [{"charges": "+1/-1", "above_valence_band_eV": 2.08, "below_conduction_band_eV": 1.53}]}, "ground_state": {"method": "r²SCAN+rVV10", "program": "our DFT code", "energy_above_hull_meV_per_atom": 9, "magnetic_order": "none"}, "notes_on_the_results": {"notes": ["VASP then ran DD-RSH-CAM on three of the defect's structures and on the perfect cell, with the atoms held. Those are the states that were stable in r²SCAN or might become so, and the hybrid hasn't tested any other charge. The valence-band top is the perfect cell's highest level, moved by r²SCAN's step from its k-point to the true top, and the gap of 3.6 eV is DD-RSH-CAM's by our DFT code. DD-RSH-CAM's share of exact exchange falls from 100% at short range to 20% at long range, which is the inverse of the crystal's electronic permittivity, and is half way between at 0.4 Å.", "As the Fermi level rises through the gap, the defect's charge goes from +1 to −1. (+1/−1) lies 2.08 eV above the valence-band top and 1.53 eV below the conduction-band bottom. It takes more than one electron at once (negative U), and there the charge 0 lies 0.49 eV higher.", "Counting from the valence-band top, the study from r²SCAN+rVV10's energies, in HSE06's gap of 3.0 eV, has (+1/−1) at 1.56 eV. That puts (+1/−1) 1.41 eV below HSE06's conduction-band bottom.", "At a charge of +1, it has 1 Se at 1.55 Å. At a charge of −1, it has 1 Ca at 2.37 Å, 3 Sr at 2.42 Å and 3 Se at 2.84 Å."]}, "run_times": {"this_property": ["Our DFT code, r²SCAN DFPT permittivity and Born charges with their ground state (6 atoms, 81 k-points, further k-points of its own for the field's response): 33 s on 4 vCPUs (AMD EPYC).", "Our DFT code, RPA@r²SCAN dielectric matrix at one q-point with its ground state (6 atoms, 4 k-points, 683 empty bands, 150 eV screening cutoff): 10 s on 16 vCPUs (Intel Xeon).", "Our DFT code, DD-RSH-CAM single point (6 atoms, 81 k-points): 26 s on 16 vCPUs (Intel Xeon).", "Our DFT code, DD-RSH-CAM's screened stand-in single point with band energies (6 atoms, 81 k-points, bands at 1 k-point): 21 s on 16 vCPUs (AMD EPYC).", "Our DFT code, r²SCAN single point, 2 runs (6 atoms): 6 s (81 k-points) and 8 s (243 k-points) on 4 vCPUs (AMD EPYC).", "Our DFT code, r²SCAN single point with band energies, 2 runs (6 atoms, 81 k-points): 7 s (bands at 11 k-points) and 13 s (bands at 58 k-points) on 4 vCPUs (AMD EPYC).", "Our DFT code, HSE06 single point with band energies (6 atoms, 81 k-points, bands at 1 k-point): 24 s on 16 vCPUs (AMD EPYC).", "Our DFT code, r²SCAN single point with band energies (6 atoms, 144 k-points, bands at 4 k-points): 8 s on 4 vCPUs (Intel Xeon).", "Our DFT code, r²SCAN DFPT Γ-point phonons, permittivity and Born charges with their ground state (6 atoms, 81 k-points, further k-points of its own for the field's response): 14 s on 16 vCPUs (AMD EPYC).", "pydefect, finite-size charge corrections, 14 runs: 1 to 3 s each on 4 vCPUs, summing to 28 s.", "Its runs, timed or not, include those on the perfect crystal, and the semilocal search for the defect's structures."]}}